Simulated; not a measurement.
{"formula": "SrLa3V4O16", "space_group": "P-4m2", "property": "relaxed structure and formation energy", "method": {"name": "r²SCAN", "program": "dft", "known_error": "On oxides and halides in our tests, it missed measured formation enthalpies by 0.07 eV per atom and volumes by 1% on average. Its competing phases and elements may have used any of our builds. Put on one zero, their energies agreed within 0.13 meV per atom in nine of ten, but about one magnetic run in fifty ended in another state."}, "notes": ["A learned potential took the relaxation's first steps, and DFT finished it. No distortion of lower symmetry was looked for, except any that an order of spins or orbitals brings, so the crystal may be unstable against one.", "The hull is built from a list of measured and predicted phases of these elements, in the same method. Most of those were relaxed by a learned potential and then loosely by DFT, which in a few left the potential's cell as it was.", "In our tests the cohesive energies of 22 transition metals missed by 0.4 eV per atom on average, and a compound carries its elements' errors in proportion.", "The states at the Fermi level are averaged over about 0.1 eV.", "A label such as La1 counts that element's sites, in the structure's order.", "Our list of phases has no other structure of this formula, so none was compared.", "Without a U, r²SCAN can turn an insulating oxide or halide with moments into a metal.", "r²SCAN can give a metal moments that are too large, or that the real one lacks, and can choose the wrong order."], "caution": "Some of these results are doubtful; see the notes after them.", "values": {"formation_energy_eV_per_atom": -3.096, "energy_above_hull_meV_per_atom": 65, "cohesive_energy_eV_per_atom": 6.33, "band_gap_eV": 0.0, "states_at_fermi_level_per_eV_per_atom": 0.39, "unenhanced_sommerfeld_coefficient_mJ_per_K2_per_mol_of_atoms": 0.92, "density_g_per_cm3": 4.35, "volume_Å3_per_atom": 15.35, "magnetic_order": "ferromagnetic", "kind_of_order_is_decided_in_this_method": false, "net_moment_μB_per_formula_unit": 1.0, "dimensions_of_bonding": 3, "is_polar": false, "nearest_neighbours_Å": {"V–O": 1.7, "La–O": 2.47, "Sr–O": 2.51}, "neighbours": {"Sr": "8 O (4 at 2.51 and 4 at 2.62 Å) [distorted SrO₈ triangular dodecahedron]", "La1 and La2": "8 O at 2.47 to 2.57 Å", "V1, V2 and V3": "4 O at 1.70 to 1.72 Å [VO₄ tetrahedron, angles 101 to 114°]", "O1 and O2": "1 V at 1.70 to 1.71 Å, 1 La at 2.47 to 2.55 Å and 1 Sr at 2.51 to 2.62 Å", "O3 and O4": "1 V at 1.71 to 1.72 Å and 2 La at 2.47 to 2.57 Å"}, "shortest_distances_of_other_pairs_Å": {"La–V": 3.28, "Sr–V": 3.28}, "lowest_mixture_of_other_formulas": [{"formula": "LaVO4", "space_group": "I4_1/amd", "share_of_atoms": 0.75, "formation_energy_eV_per_atom": -3.287, "structure_is_from": "the Materials Project"}, {"formula": "Sr2V2O7", "space_group": "P-1", "share_of_atoms": 0.229, "formation_energy_eV_per_atom": -3.033, "structure_is_from": "the Materials Project"}, {"formula": "O2", "space_group": "C2/m", "share_of_atoms": 0.021, "formation_energy_eV_per_atom": -0.028, "structure_is_from": "the Materials Project"}], "energy_above_that_mixture_meV_per_atom": 65}, "structure": {"cell": {"a": 7.488, "c": 6.569}, "sites": [["Sr", "1a", 0, 0, 0], ["La", "1c", 0.5, 0.5, 0.5], ["La", "2g", 0, 0.5, 0.2433], ["V", "1b", 0.5, 0.5, 0], ["V", "1d", 0, 0, 0.5], ["V", "2g", 0, 0.5, 0.7439], ["O", "4j", 0.1808, 0, 0.6589], ["O", "4j", 0.3257, 0, 0.0909], ["O", "4k", 0.1778, 0.5, 0.5774], ["O", "4k", 0.3234, 0.5, 0.1651]], "relaxed_in": "r²SCAN", "before_relaxation": {"source": "a guess, made by putting other elements into another crystal's structure, and relaxing or resizing it with learned potentials", "space_group": "P-4m2", "cell": {"a": 7.492, "c": 6.561}, "sites": [["Sr", "1a", 0, 0, 0], ["La", "1c", 0.5, 0.5, 0.5], ["La", "2g", 0, 0.5, 0.2451], ["V", "1b", 0.5, 0.5, 0], ["V", "1d", 0, 0, 0.5], ["V", "2g", 0, 0.5, 0.7457], ["O", "4j", 0.1813, 0, 0.6603], ["O", "4j", 0.3262, 0, 0.0869], ["O", "4k", 0.1786, 0.5, 0.5775], ["O", "4k", 0.3233, 0.5, 0.167]]}}, "notes_on_the_results": {"notes": ["Through its 8 O, Sr shares edges with 4 La and 2 V, and corners with 4 V. Through its 8 O, La1 shares edges with 4 La and 2 V, and corners with 4 V. Through its 8 O, La2 shares edges with 2 Sr, 2 La and 2 V, and corners with 4 V. Through its 4 O, V1 shares edges with 2 La, and corners with 4 La. Through its 4 O, V2 shares edges with 2 Sr, and corners with 4 La. Through its 4 O, V3 shares edges with 2 La, and corners with 2 Sr and 2 La.", "The formation energy is relative to fcc Sr (ferromagnetic in r²SCAN, unlike the real metal; the moments lower that metal by about 8 meV per Sr atom), double hcp La, bcc V and O₂ molecules.", "The LaVO₄ in the mixture lies 10 meV per atom below a measured form, which is in space group P2_1/c (COD 2300278).", "The relaxed crystal is itself among the listed phases, one built by analogy with a form of SrCe₃V₄O₁₆.", "The magnetic order is undecided, since a rougher run with opposed spins, which are slight within the atomic spheres, ended near or below parallel spins and wasn't followed up.", "Its Fermi level lies about 0.1 eV below a gap of about 3.4 eV, with 1 hole between them for every 24 atoms. A functional without exact exchange, or a high symmetry, can spread out a carrier that the real crystal traps."]}, "run_times": {"relaxation_and_ground_state": ["The learned potential PET-OMat, first guess at the structure, which DFT may not use (24 atoms): 10 s on 4 vCPUs (AMD EPYC).", "r²SCAN single point, 9 runs (24 atoms): from 15 s (48 k-points, light settings) to 38 s (48 k-points, spin-polarised, light settings) on 4 vCPUs (AMD EPYC), summing to 4.5 min.", "r²SCAN single point, 3 runs: from 19 s (24 atoms, 250 k-points) to 36 s (24 atoms, 250 k-points, spin-polarised) on 16 vCPUs (AMD EPYC), summing to 82 s.", "r²SCAN relaxation, 2 runs (24 atoms, 108 k-points): 17 s (5 steps) and 33 s (spin-polarised, 6 steps) on 16 vCPUs (AMD EPYC).", "r²SCAN single point with band energies, 2 runs (24 atoms, 250 k-points, spin-polarised): 42 s (bands at 14 k-points) and 59 s (bands at 88 k-points) on 16 vCPUs (AMD EPYC).", "Together these used 81 vCPU-minutes."]}}